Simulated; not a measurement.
{"formula": "C12H21F2NO3S", "space_group": "P2_1", "property": "Bader charges", "method": {"name": "r²SCAN+rVV10, with Bader's analysis of the density", "program": "our DFT code", "known_error": "In our tests on over 100 crystals, our DFT code's and VASP's mean charges of an element differed by 0.01 e in the median, and by about 0.3 e at most, in perchlorates, where our DFT code's match a calculation with all the electrons."}, "notes": ["Sites are numbered by element in the order of the structure's list, and are given only where an element's atoms differ by 0.05 e or more.", "A Bader charge is not an oxidation state: in a salt it's usually smaller, and in an alloy it also counts how the atoms share the space.", "Our own script averages the atoms' charges, and gives any maximum of the density on a bond between two like atoms of a non-metal or metalloid to those atoms.", "The remaining notes are on the crystal's structure and ground state.", "In a crystal of molecules, the gap in r²SCAN+rVV10 was typically 35 to 45% narrower than by G₀W₀ in our tests."], "structure": {"cell": {"a": 9.11, "b": 9.352, "c": 9.154, "beta": 113.98}, "sites": [["C", "2a", 0.0061, 0, 0.2332], ["C", "2a", 0.0137, 0.1455, 0.1579], ["C", "2a", 0.0957, 0.1414, 0.0453], ["C", "2a", 0.1548, 0.5325, 0.3671], ["C", "2a", 0.1606, 0.6931, 0.9288], ["C", "2a", 0.1699, 0.9322, 0.3224], ["C", "2a", 0.2145, 0.2295, 0.0568], ["C", "2a", 0.2799, 0.4815, 0.5271], ["C", "2a", 0.3478, 0.873, 0.9338], ["C", "2a", 0.3555, 0.98, 0.8141], ["C", "2a", 0.3769, 0.6041, 0.631], ["C", "2a", 0.3889, 0.3689, 0.5025], ["H", "2a", 0.0524, 0.0619, 0.9506], ["H", "2a", 0.0646, 0.4252, 0.8613], ["H", "2a", 0.0742, 0.221, 0.2545], ["H", "2a", 0.0147, 0.5849, 0.5646], ["H", "2a", 0.0755, 0.4452, 0.3027], ["H", "2a", 0.0805, 0.6189, 0.3803], ["H", "2a", 0.1659, 0.8433, 0.3983], ["H", "2a", 0.2163, 0.5722, 0.2942], ["H", "2a", 0.2594, 0.3102, 0.1498], ["H", "2a", 0.2702, 0.2249, 0.9724], ["H", "2a", 0.2624, 0.0615, 0.7881], ["H", "2a", 0.2986, 0.686, 0.6454], ["H", "2a", 0.3193, 0.2784, 0.4344], ["H", "2a", 0.3374, 0.9279, 0.7014], ["H", "2a", 0.3718, 0.9212, 0.0498], ["H", "2a", 0.4304, 0.7836, 0.9518], ["H", "2a", 0.4586, 0.5671, 0.7496], ["H", "2a", 0.4504, 0.6515, 0.5746], ["H", "2a", 0.4529, 0.4171, 0.4366], ["H", "2a", 0.478, 0.3294, 0.6165], ["H", "2a", 0.4727, 0.0324, 0.8604], ["O", "2a", 0.0748, 0.2747, 0.5241], ["O", "2a", 0.1849, 0.8172, 0.8709], ["O", "2a", 0.2625, 0.625, 0.0337], ["N", "2a", 0.0751, 0.5203, 0.6606], ["S", "2a", 0.1804, 0.3839, 0.6385], ["F", "2a", 0.2303, 0.8828, 0.2174], ["F", "2a", 0.2767, 0.0311, 0.418]], "relaxed_in": "r²SCAN+rVV10", "starting_structure": "a measured one from the Crystallography Open Database"}, "values": {"mean_charges_e": {"C": 0.28, "H": 0.07, "O": -1.25, "N": -1.36, "S": 1.73, "F": -0.69}, "charges_of_unlike_sites_e": {"C1": 0.4, "C2": 0.03, "C3": -0.07, "C4": -0.05, "C5": 1.67, "C6": 1.15, "C7": -0.08, "C8": -0.05, "C9": 0.43, "C10": -0.01, "C11": -0.02, "C12": -0.04, "H1": 0.06, "H2": 0.08, "H3": 0.07, "H4": 0.47, "H5": 0.04, "H6": 0.02, "H7": 0.09, "H8": 0.05, "H9": 0.06, "H10": 0.05, "H11": 0.02, "H12": 0.03, "H13": 0.04, "H14": 0.02, "H15": 0.05, "H16": 0.05, "H17": 0.02, "H18": 0.03, "H19": 0.03, "H20": 0.03, "H21": 0.07, "O1": -1.36, "O2": -1.15, "O3": -1.24}, "mean_basin_volumes_Å3": {"C": 8.6, "H": 6.5, "O": 17.0, "N": 12.6, "S": 16.2, "F": 14.8}}, "ground_state": {"method": "r²SCAN+rVV10", "program": "our DFT code", "energy_above_hull_meV_per_atom": 205, "magnetic_order": "none"}, "notes_on_the_results": {"notes": ["The basins leave out 2% of the cell, where the density is under 0.001 electrons per bohr³.", "The remaining notes are on the crystal's structure and ground state.", "Its volume ends 6% smaller than in the measured structure from which it began. The calculation leaves out thermal and zero-point expansion."]}, "run_times": {"this_property": ["Our DFT code, r²SCAN+rVV10 single point with Bader charges (80 atoms, 60 k-points): 79 s on 16 vCPUs (Intel Xeon)."]}}